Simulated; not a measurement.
{"series": "A molecule breaks one of a surface atom's bonds (the etchant: HCl; the proton's relay: H₂O; the atom's end groups: F; the atom's bonds to the solid: 3; the kind of bond: one to the solid)", "what_changes": "the surface and its site", "about": "These values are gathered from the members' own records, and the series may have further members that aren't given here. A pair of members is compared in the methods that have both. The methods disagree on it if two put it in opposite orders, each by more than any stated margin, and it's otherwise too close to tell if one is within that margin. Signs are counted likewise. A percentage is null where the mean size is within the margin. Agreement between methods doesn't show that they're right.", "quantities": [{"quantity": "the barrier from the lowest earlier minimum on the surface to the saddle, in eV", "methods_and_checks": ["Plane-wave PAW DFT on slabs in VASP 6.6.1, with no zero-point terms. A learned potential proposed the structures, r²SCAN+rVV10 converged them, and any other method is a single point on those. Where 17 saddles from the same search were set against experiments, mostly for small molecules on silicon and metals, r²SCAN+rVV10's energy from the gas was off by 0.38 eV on average (70% of their mean size), and too low in 16. Against seven measured activation energies of eliminations from silanes, halodisilanes and germanes in the gas, r²SCAN+rVV10 with zero-point terms was off by 0.18 eV on average (8%), and missed our mark on the changes between like reactions (0.28 eV off, or about 100% of their mean size). On those molecules ωB97M-V (7%) and CCSD(T) (5%) met our marks. The highest step of one atom's removal didn't predict the measured activation energies of eight whole etches of Si and SiO₂, and missed our mark. Three of those, all by halogens or their atoms, had a stage for which no path to a stable product was found, and the other five were off by 0.8 eV on average (about 80%). These checks, and any counts of repeated searches, are from calculations in our DFT code, another code. The quickest 26 of 28 steps that were searched afresh in both codes had the same sort of outcome, though in one a search found only a part of the path. Their r²SCAN+rVV10 barriers and other energies differed by a mean 0.018 eV (under 2%), and by at most 0.05 eV but for two reaction energies (0.13 and 0.28 eV), whose searches probably found different products. The other 2 weren't compared. RPBE has no dispersion term, so can put a state that dispersion binds, as it does a large adsorbed molecule, far too high. The methods' agreement is therefore also counted without it. A value “on a cluster” is a hybrid's on the slab, corrected to the named method on a cluster that is cut from it, and so isn't independent of that hybrid's."], "members": [{"member": "amorphous SiO₂ with 4.1 OH per nm²; site 1; (*O)₃SiF; bond to *O (a back bond)", "note": "Its own record lists a doubt. It counts from a form of the surface 0.25 eV below the prepared one.", "r²SCAN+rVV10": 1.15, "CCSD(T) on a cluster": 1.21, "HSE06-D3(BJ)": 1.11, "rev-vdW-DF2": 1.04, "RPBE": 1.21, "ωB97M-V on a cluster": 1.09}, {"member": "α-cristobalite SiO₂(101) with 4.9 single silanols per nm²; site 1; (*O)₃SiF; bond to *O (a back bond)", "note": "Its own record lists a doubt. In its adsorbed complex a proton is shared or has passed to a base.", "r²SCAN+rVV10": 1.87, "CCSD(T) on a cluster": 2.01, "HSE06-D3(BJ)": 1.95, "rev-vdW-DF2": 1.84, "RPBE": 2.05, "ωB97M-V on a cluster": 1.96}], "agreement": {"margin": 0.03, "all methods but CCSD(T) on a cluster and RPBE and ωB97M-V on a cluster": {"on_each_member's_sign": {"agree": 2, "disagree": 0}, "on_each_pair's_order": {"agree": 1, "disagree": 0}}, "all methods": {"on_each_member's_sign": {"agree": 2, "disagree": 0}, "on_each_pair's_order": {"agree": 1, "disagree": 0}}, "HSE06-D3(BJ) against r²SCAN+rVV10": {"on_each_member's_sign": {"agree": 2, "disagree": 0}, "on_each_pair's_order": {"agree": 1, "disagree": 0}, "mean_difference": 0.02, "mean_absolute_difference_as_percent_of_the_mean_size": 4.0, "mean_absolute_difference_in_changes_between_members_as_percent_of_their_mean_size": 16.7}, "rev-vdW-DF2 against r²SCAN+rVV10": {"on_each_member's_sign": {"agree": 2, "disagree": 0}, "on_each_pair's_order": {"agree": 1, "disagree": 0}, "mean_difference": -0.07, "mean_absolute_difference_as_percent_of_the_mean_size": 4.6, "mean_absolute_difference_in_changes_between_members_as_percent_of_their_mean_size": 11.1}, "CCSD(T) on a cluster against r²SCAN+rVV10": {"on_each_member's_sign": {"agree": 2, "disagree": 0}, "on_each_pair's_order": {"agree": 1, "disagree": 0}, "mean_difference": 0.1, "mean_absolute_difference_as_percent_of_the_mean_size": 6.6, "mean_absolute_difference_in_changes_between_members_as_percent_of_their_mean_size": 11.1}, "RPBE against r²SCAN+rVV10": {"on_each_member's_sign": {"agree": 2, "disagree": 0}, "on_each_pair's_order": {"agree": 1, "disagree": 0}, "mean_difference": 0.12, "mean_absolute_difference_as_percent_of_the_mean_size": 7.9, "mean_absolute_difference_in_changes_between_members_as_percent_of_their_mean_size": 16.7}, "ωB97M-V on a cluster against r²SCAN+rVV10": {"on_each_member's_sign": {"agree": 2, "disagree": 0}, "on_each_pair's_order": {"agree": 1, "disagree": 0}, "mean_difference": 0.015, "mean_absolute_difference_as_percent_of_the_mean_size": 5.0, "mean_absolute_difference_in_changes_between_members_as_percent_of_their_mean_size": 20.8}}}, {"quantity": "the largest rise on the whole way from the reactants to the products, any desorption included, in eV", "methods_and_checks": ["Plane-wave PAW DFT on slabs in VASP 6.6.1, with no zero-point terms. A learned potential proposed the structures, r²SCAN+rVV10 converged them, and any other method is a single point on those. Where 17 saddles from the same search were set against experiments, mostly for small molecules on silicon and metals, r²SCAN+rVV10's energy from the gas was off by 0.38 eV on average (70% of their mean size), and too low in 16. Against seven measured activation energies of eliminations from silanes, halodisilanes and germanes in the gas, r²SCAN+rVV10 with zero-point terms was off by 0.18 eV on average (8%), and missed our mark on the changes between like reactions (0.28 eV off, or about 100% of their mean size). On those molecules ωB97M-V (7%) and CCSD(T) (5%) met our marks. The highest step of one atom's removal didn't predict the measured activation energies of eight whole etches of Si and SiO₂, and missed our mark. Three of those, all by halogens or their atoms, had a stage for which no path to a stable product was found, and the other five were off by 0.8 eV on average (about 80%). These checks, and any counts of repeated searches, are from calculations in our DFT code, another code. The quickest 26 of 28 steps that were searched afresh in both codes had the same sort of outcome, though in one a search found only a part of the path. Their r²SCAN+rVV10 barriers and other energies differed by a mean 0.018 eV (under 2%), and by at most 0.05 eV but for two reaction energies (0.13 and 0.28 eV), whose searches probably found different products. The other 2 weren't compared. RPBE has no dispersion term, so can put a state that dispersion binds, as it does a large adsorbed molecule, far too high. The methods' agreement is therefore also counted without it. A value “on a cluster” is a hybrid's on the slab, corrected to the named method on a cluster that is cut from it, and so isn't independent of that hybrid's."], "members": [{"member": "amorphous SiO₂ with 4.1 OH per nm²; site 1; (*O)₃SiF; bond to *O (a back bond)", "note": "Its own record lists a doubt. It counts from a form of the surface 0.25 eV below the prepared one.", "r²SCAN+rVV10": 1.15, "CCSD(T) on a cluster": 1.21, "HSE06-D3(BJ)": 1.11, "rev-vdW-DF2": 1.04, "RPBE": 1.21, "ωB97M-V on a cluster": 1.09}, {"member": "α-cristobalite SiO₂(101) with 4.9 single silanols per nm²; site 1; (*O)₃SiF; bond to *O (a back bond)", "note": "Its own record lists a doubt. In its adsorbed complex a proton is shared or has passed to a base. It includes the relay's own desorption. In r²SCAN+rVV10 its surface after the step lies 0.73 eV above the lowest product found, so a better way to the gas may need up to that much less.", "r²SCAN+rVV10": 2.21, "CCSD(T) on a cluster": 2.05, "HSE06-D3(BJ)": 2.16, "rev-vdW-DF2": 2.15, "RPBE": 2.05, "ωB97M-V on a cluster": 2.12}], "agreement": {"margin": 0.03, "all methods but CCSD(T) on a cluster and RPBE and ωB97M-V on a cluster": {"on_each_member's_sign": {"agree": 2, "disagree": 0}, "on_each_pair's_order": {"agree": 1, "disagree": 0}}, "all methods": {"on_each_member's_sign": {"agree": 2, "disagree": 0}, "on_each_pair's_order": {"agree": 1, "disagree": 0}}, "HSE06-D3(BJ) against r²SCAN+rVV10": {"on_each_member's_sign": {"agree": 2, "disagree": 0}, "on_each_pair's_order": {"agree": 1, "disagree": 0}, "mean_difference": -0.045, "mean_absolute_difference_as_percent_of_the_mean_size": 2.7, "mean_absolute_difference_in_changes_between_members_as_percent_of_their_mean_size": 0.9}, "rev-vdW-DF2 against r²SCAN+rVV10": {"on_each_member's_sign": {"agree": 2, "disagree": 0}, "on_each_pair's_order": {"agree": 1, "disagree": 0}, "mean_difference": -0.085, "mean_absolute_difference_as_percent_of_the_mean_size": 5.1, "mean_absolute_difference_in_changes_between_members_as_percent_of_their_mean_size": 4.7}, "CCSD(T) on a cluster against r²SCAN+rVV10": {"on_each_member's_sign": {"agree": 2, "disagree": 0}, "on_each_pair's_order": {"agree": 1, "disagree": 0}, "mean_difference": -0.05, "mean_absolute_difference_as_percent_of_the_mean_size": 6.5, "mean_absolute_difference_in_changes_between_members_as_percent_of_their_mean_size": 20.8}, "RPBE against r²SCAN+rVV10": {"on_each_member's_sign": {"agree": 2, "disagree": 0}, "on_each_pair's_order": {"agree": 1, "disagree": 0}, "mean_difference": -0.05, "mean_absolute_difference_as_percent_of_the_mean_size": 6.5, "mean_absolute_difference_in_changes_between_members_as_percent_of_their_mean_size": 20.8}, "ωB97M-V on a cluster against r²SCAN+rVV10": {"on_each_member's_sign": {"agree": 2, "disagree": 0}, "on_each_pair's_order": {"agree": 1, "disagree": 0}, "mean_difference": -0.075, "mean_absolute_difference_as_percent_of_the_mean_size": 4.5, "mean_absolute_difference_in_changes_between_members_as_percent_of_their_mean_size": 2.8}}}, {"quantity": "the saddle's energy from the gas, in eV", "methods_and_checks": ["Plane-wave PAW DFT on slabs in VASP 6.6.1, with no zero-point terms. A learned potential proposed the structures, r²SCAN+rVV10 converged them, and any other method is a single point on those. Where 17 saddles from the same search were set against experiments, mostly for small molecules on silicon and metals, r²SCAN+rVV10's energy from the gas was off by 0.38 eV on average (70% of their mean size), and too low in 16. Against seven measured activation energies of eliminations from silanes, halodisilanes and germanes in the gas, r²SCAN+rVV10 with zero-point terms was off by 0.18 eV on average (8%), and missed our mark on the changes between like reactions (0.28 eV off, or about 100% of their mean size). On those molecules ωB97M-V (7%) and CCSD(T) (5%) met our marks. The highest step of one atom's removal didn't predict the measured activation energies of eight whole etches of Si and SiO₂, and missed our mark. Three of those, all by halogens or their atoms, had a stage for which no path to a stable product was found, and the other five were off by 0.8 eV on average (about 80%). These checks, and any counts of repeated searches, are from calculations in our DFT code, another code. The quickest 26 of 28 steps that were searched afresh in both codes had the same sort of outcome, though in one a search found only a part of the path. Their r²SCAN+rVV10 barriers and other energies differed by a mean 0.018 eV (under 2%), and by at most 0.05 eV but for two reaction energies (0.13 and 0.28 eV), whose searches probably found different products. The other 2 weren't compared. RPBE has no dispersion term, so can put a state that dispersion binds, as it does a large adsorbed molecule, far too high. The methods' agreement is therefore also counted without it. A value “on a cluster” is a hybrid's on the slab, corrected to the named method on a cluster that is cut from it, and so isn't independent of that hybrid's."], "members": [{"member": "amorphous SiO₂ with 4.1 OH per nm²; site 1; (*O)₃SiF; bond to *O (a back bond)", "note": "Its own record lists a doubt. It counts from a form of the surface 0.25 eV below the prepared one.", "r²SCAN+rVV10": 0.08, "CCSD(T) on a cluster": 0.41, "HSE06-D3(BJ)": 0.16, "rev-vdW-DF2": 0.06, "RPBE": 1.07, "ωB97M-V on a cluster": 0.24}, {"member": "α-cristobalite SiO₂(101) with 4.9 single silanols per nm²; site 1; (*O)₃SiF; bond to *O (a back bond)", "note": "Its own record lists a doubt. In its adsorbed complex a proton is shared or has passed to a base.", "r²SCAN+rVV10": 0.46, "CCSD(T) on a cluster": 0.91, "HSE06-D3(BJ)": 0.61, "rev-vdW-DF2": 0.55, "RPBE": 1.62, "ωB97M-V on a cluster": 0.69}], "agreement": {"margin": 0.03, "all methods but CCSD(T) on a cluster and RPBE and ωB97M-V on a cluster": {"on_each_member's_sign": {"agree": 2, "disagree": 0}, "on_each_pair's_order": {"agree": 1, "disagree": 0}}, "all methods": {"on_each_member's_sign": {"agree": 2, "disagree": 0}, "on_each_pair's_order": {"agree": 1, "disagree": 0}}, "HSE06-D3(BJ) against r²SCAN+rVV10": {"on_each_member's_sign": {"agree": 2, "disagree": 0}, "on_each_pair's_order": {"agree": 1, "disagree": 0}, "mean_difference": 0.115, "mean_absolute_difference_as_percent_of_the_mean_size": 42.6, "mean_absolute_difference_in_changes_between_members_as_percent_of_their_mean_size": 18.4}, "rev-vdW-DF2 against r²SCAN+rVV10": {"on_each_member's_sign": {"agree": 2, "disagree": 0}, "on_each_pair's_order": {"agree": 1, "disagree": 0}, "mean_difference": 0.035, "mean_absolute_difference_as_percent_of_the_mean_size": 20.4, "mean_absolute_difference_in_changes_between_members_as_percent_of_their_mean_size": 28.9}, "CCSD(T) on a cluster against r²SCAN+rVV10": {"on_each_member's_sign": {"agree": 2, "disagree": 0}, "on_each_pair's_order": {"agree": 1, "disagree": 0}, "mean_difference": 0.39, "mean_absolute_difference_as_percent_of_the_mean_size": 144.4, "mean_absolute_difference_in_changes_between_members_as_percent_of_their_mean_size": 31.6}, "RPBE against r²SCAN+rVV10": {"on_each_member's_sign": {"agree": 2, "disagree": 0}, "on_each_pair's_order": {"agree": 1, "disagree": 0}, "mean_difference": 1.08, "mean_absolute_difference_as_percent_of_the_mean_size": 398.1, "mean_absolute_difference_in_changes_between_members_as_percent_of_their_mean_size": 44.7}, "ωB97M-V on a cluster against r²SCAN+rVV10": {"on_each_member's_sign": {"agree": 2, "disagree": 0}, "on_each_pair's_order": {"agree": 1, "disagree": 0}, "mean_difference": 0.195, "mean_absolute_difference_as_percent_of_the_mean_size": 72.2, "mean_absolute_difference_in_changes_between_members_as_percent_of_their_mean_size": 18.4}}}, {"quantity": "the adsorption energy, in eV", "methods_and_checks": ["Plane-wave PAW DFT on slabs in VASP 6.6.1, with no zero-point terms. A learned potential proposed the structures, r²SCAN+rVV10 converged them, and any other method is a single point on those. Where 17 saddles from the same search were set against experiments, mostly for small molecules on silicon and metals, r²SCAN+rVV10's energy from the gas was off by 0.38 eV on average (70% of their mean size), and too low in 16. Against seven measured activation energies of eliminations from silanes, halodisilanes and germanes in the gas, r²SCAN+rVV10 with zero-point terms was off by 0.18 eV on average (8%), and missed our mark on the changes between like reactions (0.28 eV off, or about 100% of their mean size). On those molecules ωB97M-V (7%) and CCSD(T) (5%) met our marks. The highest step of one atom's removal didn't predict the measured activation energies of eight whole etches of Si and SiO₂, and missed our mark. Three of those, all by halogens or their atoms, had a stage for which no path to a stable product was found, and the other five were off by 0.8 eV on average (about 80%). These checks, and any counts of repeated searches, are from calculations in our DFT code, another code. The quickest 26 of 28 steps that were searched afresh in both codes had the same sort of outcome, though in one a search found only a part of the path. Their r²SCAN+rVV10 barriers and other energies differed by a mean 0.018 eV (under 2%), and by at most 0.05 eV but for two reaction energies (0.13 and 0.28 eV), whose searches probably found different products. The other 2 weren't compared. RPBE has no dispersion term, so can put a state that dispersion binds, as it does a large adsorbed molecule, far too high. The methods' agreement is therefore also counted without it. A value “on a cluster” is a hybrid's on the slab, corrected to the named method on a cluster that is cut from it, and so isn't independent of that hybrid's."], "members": [{"member": "amorphous SiO₂ with 4.1 OH per nm²; site 1; (*O)₃SiF; bond to *O (a back bond)", "note": "Its own record lists a doubt. It counts from a form of the surface 0.25 eV below the prepared one.", "r²SCAN+rVV10": -1.08, "CCSD(T) on a cluster": -0.8, "HSE06-D3(BJ)": -0.95, "rev-vdW-DF2": -0.98, "RPBE": -0.13, "ωB97M-V on a cluster": -0.85}, {"member": "α-cristobalite SiO₂(101) with 4.9 single silanols per nm²; site 1; (*O)₃SiF; bond to *O (a back bond)", "note": "Its own record lists a doubt. In its adsorbed complex a proton is shared or has passed to a base.", "r²SCAN+rVV10": -1.41, "CCSD(T) on a cluster": -1.11, "HSE06-D3(BJ)": -1.34, "rev-vdW-DF2": -1.29, "RPBE": -0.44, "ωB97M-V on a cluster": -1.27}], "agreement": {"margin": 0.03, "all methods but CCSD(T) on a cluster and RPBE and ωB97M-V on a cluster": {"on_each_member's_sign": {"agree": 2, "disagree": 0}, "on_each_pair's_order": {"agree": 1, "disagree": 0}}, "all methods": {"on_each_member's_sign": {"agree": 2, "disagree": 0}, "on_each_pair's_order": {"agree": 1, "disagree": 0}}, "HSE06-D3(BJ) against r²SCAN+rVV10": {"on_each_member's_sign": {"agree": 2, "disagree": 0}, "on_each_pair's_order": {"agree": 1, "disagree": 0}, "mean_difference": 0.1, "mean_absolute_difference_as_percent_of_the_mean_size": 8.0, "mean_absolute_difference_in_changes_between_members_as_percent_of_their_mean_size": 18.2}, "rev-vdW-DF2 against r²SCAN+rVV10": {"on_each_member's_sign": {"agree": 2, "disagree": 0}, "on_each_pair's_order": {"agree": 1, "disagree": 0}, "mean_difference": 0.11, "mean_absolute_difference_as_percent_of_the_mean_size": 8.8, "mean_absolute_difference_in_changes_between_members_as_percent_of_their_mean_size": 6.1}, "CCSD(T) on a cluster against r²SCAN+rVV10": {"on_each_member's_sign": {"agree": 2, "disagree": 0}, "on_each_pair's_order": {"agree": 1, "disagree": 0}, "mean_difference": 0.29, "mean_absolute_difference_as_percent_of_the_mean_size": 23.3, "mean_absolute_difference_in_changes_between_members_as_percent_of_their_mean_size": 6.1}, "RPBE against r²SCAN+rVV10": {"on_each_member's_sign": {"agree": 2, "disagree": 0}, "on_each_pair's_order": {"agree": 1, "disagree": 0}, "mean_difference": 0.96, "mean_absolute_difference_as_percent_of_the_mean_size": 77.1, "mean_absolute_difference_in_changes_between_members_as_percent_of_their_mean_size": 6.1}, "ωB97M-V on a cluster against r²SCAN+rVV10": {"on_each_member's_sign": {"agree": 2, "disagree": 0}, "on_each_pair's_order": {"agree": 1, "disagree": 0}, "mean_difference": 0.185, "mean_absolute_difference_as_percent_of_the_mean_size": 14.9, "mean_absolute_difference_in_changes_between_members_as_percent_of_their_mean_size": 27.3}}}, {"quantity": "the reaction energy, in eV", "methods_and_checks": ["Plane-wave PAW DFT on slabs in VASP 6.6.1, with no zero-point terms. A learned potential proposed the structures, r²SCAN+rVV10 converged them, and any other method is a single point on those. Where 17 saddles from the same search were set against experiments, mostly for small molecules on silicon and metals, r²SCAN+rVV10's energy from the gas was off by 0.38 eV on average (70% of their mean size), and too low in 16. Against seven measured activation energies of eliminations from silanes, halodisilanes and germanes in the gas, r²SCAN+rVV10 with zero-point terms was off by 0.18 eV on average (8%), and missed our mark on the changes between like reactions (0.28 eV off, or about 100% of their mean size). On those molecules ωB97M-V (7%) and CCSD(T) (5%) met our marks. The highest step of one atom's removal didn't predict the measured activation energies of eight whole etches of Si and SiO₂, and missed our mark. Three of those, all by halogens or their atoms, had a stage for which no path to a stable product was found, and the other five were off by 0.8 eV on average (about 80%). These checks, and any counts of repeated searches, are from calculations in our DFT code, another code. The quickest 26 of 28 steps that were searched afresh in both codes had the same sort of outcome, though in one a search found only a part of the path. Their r²SCAN+rVV10 barriers and other energies differed by a mean 0.018 eV (under 2%), and by at most 0.05 eV but for two reaction energies (0.13 and 0.28 eV), whose searches probably found different products. The other 2 weren't compared. RPBE has no dispersion term, so can put a state that dispersion binds, as it does a large adsorbed molecule, far too high. The methods' agreement is therefore also counted without it. A value “on a cluster” is a hybrid's on the slab, corrected to the named method on a cluster that is cut from it, and so isn't independent of that hybrid's."], "members": [{"member": "amorphous SiO₂ with 4.1 OH per nm²; site 1; (*O)₃SiF; bond to *O (a back bond)", "note": "Its own record lists a doubt. It counts from a form of the surface 0.25 eV below the prepared one. It's to the lowest product found. The path's own is -0.70 eV in r²SCAN+rVV10. ", "r²SCAN+rVV10": -0.84, "HSE06-D3(BJ)": -0.86, "rev-vdW-DF2": -0.83, "RPBE": -0.84}, {"member": "α-cristobalite SiO₂(101) with 4.9 single silanols per nm²; site 1; (*O)₃SiF; bond to *O (a back bond)", "note": "Its own record lists a doubt. In its adsorbed complex a proton is shared or has passed to a base. It's to the lowest product found, which is at another bond or site than the path. The path's own is +0.81 eV in r²SCAN+rVV10.", "r²SCAN+rVV10": 0.08, "HSE06-D3(BJ)": 0.12, "rev-vdW-DF2": 0.11, "RPBE": 0.49}], "agreement": {"margin": 0.03, "all methods but RPBE": {"on_each_member's_sign": {"agree": 2, "disagree": 0}, "on_each_pair's_order": {"agree": 1, "disagree": 0}}, "all methods": {"on_each_member's_sign": {"agree": 2, "disagree": 0}, "on_each_pair's_order": {"agree": 1, "disagree": 0}}, "HSE06-D3(BJ) against r²SCAN+rVV10": {"on_each_member's_sign": {"agree": 2, "disagree": 0}, "on_each_pair's_order": {"agree": 1, "disagree": 0}, "mean_difference": 0.01, "mean_absolute_difference_as_percent_of_the_mean_size": 6.5, "mean_absolute_difference_in_changes_between_members_as_percent_of_their_mean_size": 6.5}, "rev-vdW-DF2 against r²SCAN+rVV10": {"on_each_member's_sign": {"agree": 2, "disagree": 0}, "on_each_pair's_order": {"agree": 1, "disagree": 0}, "mean_difference": 0.02, "mean_absolute_difference_as_percent_of_the_mean_size": 4.3, "mean_absolute_difference_in_changes_between_members_as_percent_of_their_mean_size": 2.2}, "RPBE against r²SCAN+rVV10": {"on_each_member's_sign": {"agree": 2, "disagree": 0}, "on_each_pair's_order": {"agree": 1, "disagree": 0}, "mean_difference": 0.205, "mean_absolute_difference_as_percent_of_the_mean_size": 44.6, "mean_absolute_difference_in_changes_between_members_as_percent_of_their_mean_size": 44.6}}}]}